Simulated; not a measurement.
{"formula": "Sc6Pd5Bi", "space_group": "Immm", "property": "optical response and colour of a metal", "method": {"name": "r²SCAN", "program": "dft", "known_error": "In our tests on 21 metals, its reflectance near 633 nm missed the measured one by 4 percentage points in the median, but by 19 to 28 in copper, TiN and AuAl₂, and in an earlier test by 38 in VN."}, "notes": ["The spectrum is that of independent particles, without local fields or spin–orbit coupling. The free electrons' damping isn't calculated, but taken as 0.1 eV. The transitions between bands are smeared by 0.1 eV, and their lifetimes, which would smooth peaks and dips, are left out.", "A reflectance is a flat surface's at normal incidence, and the colour is that of its mirror reflection in daylight. They and ε are means over polarisations. The film is free-standing and has that mean ε, and the sunlight is AM1.5G. The sphere is far smaller than the wavelength, and a value for a range is a mean over photon energy. The dip is the lowest clear local minimum from 390 to 750 nm, and its place is only rough.", "The lowest plasmon is taken as the first energy at which ε₁ rises through zero with an ε₂ under 2, or under 5 if that zero is sharp. The strongest peak of energy loss can lie far higher. Over 8 eV ε₁ often grazes zero, so the plasmon can be many eV wide, and another zero could have counted. Its energy hasn't been tested against measurement."], "structure": {"cell": {"a": 4.732, "b": 6.757, "c": 14.27}, "sites": [["Sc", "4g", 0, 0.2309, 0], ["Sc", "8l", 0, 0.2594, 0.3257], ["Pd", "2b", 0, 0.5, 0.5], ["Pd", "4i", 0, 0, 0.1632], ["Pd", "4j", 0.5, 0, 0.3314], ["Bi", "2c", 0.5, 0.5, 0]], "relaxed_in": "r²SCAN", "starting_structure": "a calculated one from the Alexandria database"}, "values": {"unscreened_plasma_energy_of_free_electrons_eV": 3.93, "least_unscreened_plasma_energy_over_polarisations_eV": 3.62, "polarisation_of_plasmon_and_onset": "along b", "lowest_plasmon_eV": 12.35, "interband_onset_eV": null, "reflectance_percent": {"450 nm": 30, "550 nm": 33, "633 nm": 43, "650 nm": 46}, "permittivity_at_633_nm": {"ε1": -1.8, "ε2": 7.6}, "dip_in_reflectance": {"wavelength_nm": 470, "reflectance_percent": 29}, "interband_ε2": {"0.5 eV": 75, "0.75 eV": 33, "1 eV": 18, "1.25 eV": 13, "1.5 eV": 10, "2 eV": 7.2, "3 eV": 7.5, "5 eV": 12}, "plasmonic_quality_−ε1/ε2_at_633_nm": 0.24, "colour_CIELAB": {"L*": 65, "a*": 8, "b*": 6, "C*": 10}, "sunlight_absorbed_by_an_opaque_piece_percent": 45, "daylight_through_a_10_nm_film_percent": 51, "width_of_hyperbolic_range_eV": 0.0, "absorption_of_a_small_sphere_in_water_um2_per_um3": {"400 to 700 nm": 22, "700 to 1350 nm": 9.3}, "mean_interband_ε2_from_800_to_2500_nm": 25}, "ground_state": {"method": "r²SCAN", "program": "dft", "energy_above_hull_meV_per_atom": 76, "magnetic_order": "none"}, "notes_on_the_results": {"notes": ["The free electrons' plasma energy is 3.93 eV (3.6 along a, 4.4 along b and 3.7 along c). The plasmon is given for light polarised along b, where the crystal conducts best. That polarisation's ε₁ first rises through zero at 2.14 eV, but with an ε₂ of 7.8 that is too damped to count as a plasmon. The lowest zero that is sharp, or has little loss, is the plasmon at 12.35 eV.", "Up to 8 eV, the mean ε₂ of the transitions between bands has a local peak of 16 at 4.3 eV. For light polarised along b, the ε₂ of the transitions between bands is already over 1 at 0.3 eV, the lowest energy that is looked at, so no onset is given. A clear window, in which it stays under 1 just above the plasmon, is looked for only where the plasmon lies under 5 eV.", "At 633 nm, depending on the polarisation, it reflects 45% along a, 46% along b and 38% along c, a contrast of 7 points by the unrounded values.", "Between 0.5 and 5 eV, a small sphere of it in water absorbs with its most prominent peak at 1.97 eV, where its cross-section for each volume is 26 μm² per μm³ and ε is −0.79 + 6.5i for the polarisation that absorbs most. By 5 eV that cross-section has risen further, to 45. The sphere's plasmon needs ε₁ near −3.5 and a small ε₂.", "From 2.05 eV to 2.23 eV, ε₁ is negative for one polarisation and positive for another, and that is the widest of several such stretches. But to count as hyperbolic it has to be larger in size than ε₂ in both, and no such range is 0.05 eV wide. Within that stretch it comes nearest at 2.13 eV, where ε is −0.95 + 7.1i along a, −0.11 + 7.8i along b and 0.77 + 6.2i along c."]}, "run_times": {"this_property": ["r²SCAN single point with independent-particle optics (12 atoms, 243 k-points, 209 bands, k·p interpolation between the k-points): 4.2 min on 4 vCPUs (Intel Xeon)."]}}